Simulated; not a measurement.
{"formula": "Cr2VMoO6", "space_group": "R3", "property": "Bader charges", "method": {"name": "r²SCAN+U (U = 1 eV on Cr, 1 eV on V and 2.7 eV on Mo), with Bader's analysis of the density", "program": "our DFT code", "known_error": "In our tests on over 100 crystals, our DFT code's and VASP's mean charges of an element differed by 0.01 e in the median, and by about 0.3 e at most, in perchlorates, where our DFT code's match a calculation with all the electrons."}, "notes": ["A Bader charge is not an oxidation state: in a salt it's usually smaller, and in an alloy it also counts how the atoms share the space.", "Our own script averages the atoms' charges, and gives any maximum of the density on a bond between two like atoms of a non-metal or metalloid to those atoms.", "The remaining notes are on the crystal's structure and ground state.", "In r²SCAN+U, our DFT code puts Mo₂O₃, of which our lists have no measured sample, 0.2 eV per Mo below a mixture of Mo and MoO₂, with the metal at its fitted energy. VASP, whose U acts on other orbitals, puts it 0.1 eV above. So the energy of a reaction in which trivalent Mo changes its valence is unsure by a few tenths of an eV per Mo, which can bear on the energy above the hull.", "The gap in r²SCAN+U may be too narrow, but a U on Mo or W can also open a gap in a crystal that is really a metal.", "r²SCAN+U can choose the wrong magnetic order, or give one to a crystal that really has none."], "structure": {"cell": {"a": 5.077, "c": 13.95}, "sites": [["Cr", "3a", 0, 0, 0], ["Cr", "3a", 0, 0, 0.4994], ["V", "3a", 0, 0, 0.697], ["Mo", "3a", 0, 0, 0.1957], ["O", "9b", 0.0118, 0.3196, 0.0939], ["O", "9b", 0.0214, 0.7128, 0.598]], "relaxed_in": "r²SCAN+U (U = 1 eV on Cr, 1 eV on V and 2.7 eV on Mo)", "starting_structure": "a calculated one from the Alexandria database"}, "values": {"mean_charges_e": {"Cr": 1.85, "V": 1.95, "Mo": 1.97, "O": -1.27}, "mean_basin_volumes_Å3": {"Cr": 7.8, "V": 7.9, "Mo": 12.0, "O": 11.4}}, "ground_state": {"method": "r²SCAN+U", "program": "our DFT code", "energy_above_hull_meV_per_atom": 22, "magnetic_order": "ferrimagnetic"}, "run_times": {"this_property": ["Our DFT code, r²SCAN+U single point with Bader charges (10 atoms, 8×8×8 k-mesh, spin-polarised): 35 s on 16 vCPUs (AMD EPYC)."]}}